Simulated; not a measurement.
{"material": "amorphous Ta₀.₉Al₀.₁O₂.₄ on monolayer WSe₂", "family": "amorphous insulators on monolayer channels", "design": {"channel": "WSe2", "host": "Ta", "guest": "Al", "share": 0.1, "nitrogen": 0}, "what": "one periodic stack of amorphous Ta₀.₉Al₀.₁O₂.₄ and monolayer WSe₂, with two interfaces", "formula": "Al3Ta31W12H8O86Se24", "method": "A stack is periodic, with one perfect trigonal prismatic sheet of 12 formula units between the two faces of a film of the insulator. The film was melted and quenched alone by the learned potential PET-MAD, with every mass set to 25 u, and four hydrogens on each face, which extra anions balance (two H₂O in an oxide). Restraints kept it within 21 Å, the anions apart, and each hydrogen on an anion near its face. That potential, with D3's dispersion, laid the sheet on the film and set the stack's height. Then r²SCAN+rVV10 relaxed its atoms for up to about eight steps at Γ, and r²SCAN at one other k-point lined up the sheet and the film's middle by the potentials at their atoms. The insulator's edges are medians over 6 cells of the glass alone, which PET-MAD quenched and r²SCAN relaxed. They are from PBE0 with 1/ε∞ of exact exchange, in one snapshot of PET-MAD's zero-point and 300 K vibrations. The sheet is cut from the 2H crystal, as r²SCAN+rVV10 relaxes that. Its edges are the free sheet's in HSE06, each moved as spin–orbit coupling moves r²SCAN's. The code is our DFT code, but for the crystal, the spin–orbit shifts and the glass's ε∞, which are VASP's.", "check_against_measurements": {"summary": "This method failed its check, against 20 barriers for holes by photoemission on MoS₂ and WS₂ of one or more layers. A change of insulator was 1.31 eV off (root mean square), where 0.5 was allowed and predicting no change gives 1.28. The values were 1.0 eV off, and the worst, one each of TiO₂ and ZnO, 2.5 eV. Three changes of channel on silica were 0.95 eV off, against 0.57. Six conduction edges by internal photoemission were from 0.4 eV too low to 1.4 eV too high. These figures are from before hydrogen was tethered to the anions in the melt. The channel's gap, which the barrier for electrons subtracts, is unchecked, as are the density, the permittivity and the bonds.", "properties": {}}, "caveats": ["The barriers rest on the dipoles of the film's faces, which the potential and the assumed amount of hydrogen set, and the standard errors leave that out. The potential feels no long-range field, and nothing keeps a film unpolarised. So a stack's barriers are for the film's middle, between faces whose own can differ by 2 eV. An insulator that is grown on a sheet may meet it quite differently, and its screening of the sheet's gap isn't included.", "A stack has a gap if r²SCAN gives it over 0.3 eV at its one k-point. The others are averaged in, and the mean is unsound if they are the majority.", "By our own rule, a cell is partly crystallised if its cations' strongest Bragg peak is over half a perfect crystal's. Glassy ones have 0.15 to 0.4 of it, and some lie between.", "The hybrid's gaps of these glasses can miss those of real films by about 2 eV either way. Silica's is 9.9 eV against a measured 8.9 (Afanas'ev and Stesmans, 2000).", "The quick quench leaves defects in some films, such as molecules of water, or silicon with under four anions."], "this_stack": {"electron_barrier_ev": 0.303, "hole_barrier_ev": 3.683, "r2scan_gap_at_one_k_point_ev": 1.695}, "mean_of_all_stacks": {"electron_barrier_ev": 0.254, "hole_barrier_ev": 3.731, "percent_with_a_gap": 100.0}, "partly_crystallised": false, "strongest_bragg_peak_of_the_cations": 0.268, "closest_pair_across_without_hydrogen": {"atoms": "Se–O", "angstrom": 3.06}, "hydrogens_on_no_anion": 0, "oxygens_with_two_or_more_hydrogens": 0, "quench_ps": 14.1, "structure_from_learned_potential": {"lattice_angstrom": [[11.424, 0.0, 0.0], [-5.712, 9.894, 0.0], [0.0, 0.0, 26.948]], "sites_fractional": [["W", 0.1775, 0.6653, 0.0565], ["Se", 0.8418, 0.3321, 0.9942], ["Se", 0.843, 0.3315, 0.1179], ["W", 0.3431, 0.9994, 0.0564], ["Se", 0.0088, 0.6633, 0.9965], ["Se", 0.0096, 0.6651, 0.1182], ["W", 0.1766, 0.1664, 0.0559], ["Se", 0.8437, 0.8322, 0.9945], ["Se", 0.8424, 0.8329, 0.118], ["W", 0.3437, 0.4996, 0.055], ["Se", 0.009, 0.1651, 0.9941], ["Se", 0.0093, 0.1659, 0.1171], ["W", 0.5096, 0.8328, 0.056], ["Se", 0.1759, 0.4992, 0.9938], ["Se", 0.1769, 0.4977, 0.117], ["W", 0.5102, 0.333, 0.0553], ["Se", 0.1761, 0.9988, 0.995], ["Se", 0.1765, 0.0007, 0.1181], ["W", 0.676, 0.6659, 0.056], ["Se", 0.3428, 0.332, 0.9935], ["Se", 0.3442, 0.3339, 0.1163], ["W", 0.8417, 0.9987, 0.0559], ["Se", 0.5105, 0.6669, 0.9937], ["Se", 0.5086, 0.6653, 0.1175], ["W", 0.6755, 0.1656, 0.056], ["Se", 0.3424, 0.8323, 0.9946], ["Se", 0.3432, 0.8327, 0.1181], ["W", 0.8406, 0.497, 0.0567], ["Se", 0.5091, 0.165, 0.9941], ["Se", 0.5094, 0.1669, 0.1178], ["W", 0.0095, 0.8329, 0.0568], ["Se", 0.677, 0.4997, 0.994], ["Se", 0.6748, 0.4989, 0.118], ["W", 0.0088, 0.332, 0.0556], ["Se", 0.6758, 0.9991, 0.9941], ["Se", 0.6758, 0.9994, 0.118], ["O", 0.2576, 0.8676, 0.6721], ["O", 0.0582, 0.8209, 0.8986], ["O", 0.869, 0.4357, 0.5367], ["Ta", 0.1189, 0.9711, 0.449], ["O", 0.3727, 0.4807, 0.8724], ["Ta", 0.4185, 0.3897, 0.5529], ["Ta", 0.1444, 0.7764, 0.3391], ["O", 0.4183, 0.4804, 0.4897], ["O", 0.0436, 0.0564, 0.2838], ["Ta", 0.848, 0.3708, 0.7083], ["O", 0.7364, 0.7851, 0.5795], ["O", 0.8963, 0.2909, 0.4115], ["O", 0.6654, 0.237, 0.7214], ["Ta", 0.0581, 0.2972, 0.3993], ["O", 0.6985, 0.0037, 0.5629], ["Ta", 0.0526, 0.1931, 0.5287], ["O", 0.7825, 0.5001, 0.7378], ["O", 0.4887, 0.0491, 0.7942], ["O", 0.3204, 0.9219, 0.3717], ["O", 0.1216, 0.1179, 0.4792], ["Ta", 0.3273, 0.7609, 0.6511], ["O", 0.4814, 0.4062, 0.3816], ["O", 0.6367, 0.8018, 0.8078], ["Ta", 0.2246, 0.386, 0.8292], ["O", 0.3, 0.2802, 0.802], ["O", 0.22, 0.6761, 0.3836], ["O", 0.4277, 0.2671, 0.6025], ["Ta", 0.4227, 0.0199, 0.3067], ["O", 0.0766, 0.2467, 0.8644], ["O", 0.0731, 0.6136, 0.3018], ["Ta", 0.1561, 0.8791, 0.7306], ["O", 0.2888, 0.3067, 0.3087], ["O", 0.6297, 0.4937, 0.553], ["Ta", 0.197, 0.5822, 0.7567], ["O", 0.8794, 0.2405, 0.7476], ["O", 0.3111, 0.9973, 0.576], ["Ta", 0.4393, 0.5174, 0.4224], ["O", 0.3982, 0.655, 0.7569], ["O", 0.0896, 0.1986, 0.6864], ["Ta", 0.6737, 0.0276, 0.496], ["Ta", 0.1605, 0.5098, 0.2907], ["Ta", 0.4735, 0.1643, 0.5616], ["O", 0.1529, 0.0261, 0.3823], ["O", 0.5071, 0.9128, 0.3304], ["Al", 0.801, 0.9539, 0.5941], ["Ta", 0.4346, 0.8375, 0.3939], ["O", 0.4487, 0.2565, 0.5105], ["O", 0.1825, 0.5299, 0.8256], ["O", 0.2009, 0.2341, 0.2068], ["O", 0.874, 0.25, 0.6562], ["O", 0.8893, 0.9137, 0.8575], ["O", 0.3503, 0.619, 0.2988], ["Al", 0.2105, 0.1759, 0.264], ["O", 0.8724, 0.4621, 0.6442], ["Ta", 0.9014, 0.3288, 0.4849], ["O", 0.9961, 0.1183, 0.3838], ["O", 0.6482, 0.2248, 0.5917], ["Ta", 0.6525, 0.612, 0.6031], ["O", 0.2253, 0.0663, 0.7265], ["O", 0.956, 0.2863, 0.5568], ["O", 0.6507, 0.6152, 0.4325], ["O", 0.8609, 0.5933, 0.8605], ["O", 0.0015, 0.8141, 0.3274], ["Ta", 0.1357, 0.6795, 0.4497], ["Ta", 0.4507, 0.308, 0.3224], ["O", 0.4597, 0.5312, 0.6019], ["O", 0.7507, 0.6047, 0.6548], ["O", 0.2587, 0.4264, 0.4034], ["O", 0.0699, 0.3623, 0.3333], ["Ta", 0.7418, 0.4906, 0.8086], ["O", 0.6741, 0.7188, 0.7159], ["O", 0.5055, 0.1835, 0.3454], ["O", 0.193, 0.3893, 0.757], ["Ta", 0.7551, 0.7968, 0.4325], ["O", 0.2254, 0.596, 0.6794], ["O", 0.6798, 0.8615, 0.4765], ["O", 0.3413, 0.1347, 0.2771], ["Ta", 0.3085, 0.8668, 0.5307], ["O", 0.8134, 0.9831, 0.6578], ["O", 0.2505, 0.8722, 0.2836], ["O", 0.0106, 0.4969, 0.741], ["O", 0.2244, 0.302, 0.5572], ["Al", 0.8054, 0.6685, 0.716], ["Ta", 0.8354, 0.3341, 0.5947], ["O", 0.7118, 0.2133, 0.4875], ["O", 0.0736, 0.7769, 0.4133], ["O", 0.496, 0.0105, 0.5224], ["O", 0.8192, 0.6948, 0.7863], ["O", 0.4816, 0.6965, 0.4016], ["O", 0.9842, 0.7872, 0.7066], ["O", 0.2144, 0.7547, 0.7587], ["O", 0.5403, 0.064, 0.2507], ["Ta", 0.2484, 0.25, 0.7305], ["Ta", 0.6608, 0.1426, 0.7823], ["Ta", 0.5709, 0.7867, 0.7385], ["O", 0.4994, 0.8243, 0.6763], ["Ta", 0.7943, 0.9686, 0.8122], ["Ta", 0.9887, 0.9713, 0.3433], ["O", 0.3275, 0.7574, 0.5811], ["O", 0.5649, 0.4493, 0.8224], ["O", 0.966, 0.0467, 0.5695], ["Ta", 0.9495, 0.7891, 0.8413], ["O", 0.1224, 0.7303, 0.5161], ["O", 0.5824, 0.4278, 0.2775], ["O", 0.0927, 0.8753, 0.7991], ["O", 0.1272, 0.444, 0.2305], ["O", 0.332, 0.7771, 0.467], ["O", 0.7533, 0.0922, 0.8378], ["O", 0.8695, 0.1238, 0.4857], ["O", 0.26, 0.9701, 0.4787], ["O", 0.8021, 0.8649, 0.3658], ["O", 0.5668, 0.9721, 0.4309], ["O", 0.3962, 0.3572, 0.7001], ["O", 0.0834, 0.3364, 0.4731], ["O", 0.9259, 0.0309, 0.761], ["O", 0.6822, 0.9891, 0.7479], ["O", 0.9261, 0.8528, 0.4596], ["Ta", 0.9091, 0.1238, 0.7018], ["O", 0.731, 0.324, 0.8158], ["O", 0.9955, 0.5085, 0.453], ["H", 0.4243, 0.6508, 0.276], ["H", 0.6041, 0.4036, 0.246], ["H", 0.1739, 0.3019, 0.2081], ["H", 0.6055, 0.0343, 0.2488], ["H", 0.4754, 0.3755, 0.8112], ["H", 0.4638, 0.5008, 0.8646], ["H", 0.0549, 0.7567, 0.9227], ["H", 0.0712, 0.1626, 0.8736]]}, "structure_after_r2scan": {"lattice_angstrom": [[11.424, 0.0, 0.0], [-5.712, 9.894, 0.0], [0.0, 0.0, 26.948]], "sites_fractional": [["W", 0.2031, 0.628, 0.0522], ["Se", 0.8685, 0.2948, 0.9895], ["Se", 0.8688, 0.2944, 0.1139], ["W", 0.369, 0.9615, 0.0523], ["Se", 0.0359, 0.6276, 0.9909], ["Se", 0.0355, 0.6279, 0.1139], ["W", 0.2027, 0.129, 0.0519], ["Se", 0.8684, 0.7941, 0.99], ["Se", 0.8684, 0.7953, 0.1137], ["W", 0.3687, 0.4607, 0.0514], ["Se", 0.0356, 0.1286, 0.9894], ["Se", 0.0343, 0.1273, 0.1133], ["W", 0.5351, 0.7947, 0.0516], ["Se", 0.202, 0.4617, 0.9897], ["Se", 0.2025, 0.4606, 0.1136], ["W", 0.5355, 0.2948, 0.0514], ["Se", 0.2036, 0.9628, 0.9906], ["Se", 0.2024, 0.9626, 0.1143], ["W", 0.702, 0.6279, 0.0518], ["Se", 0.3688, 0.2945, 0.9894], ["Se", 0.3698, 0.295, 0.1136], ["W", 0.8681, 0.9612, 0.0513], ["Se", 0.5356, 0.628, 0.9896], ["Se", 0.5348, 0.6276, 0.1136], ["W", 0.7024, 0.1283, 0.0515], ["Se", 0.3684, 0.7949, 0.9899], ["Se", 0.3691, 0.7946, 0.1142], ["W", 0.8681, 0.4605, 0.0519], ["Se", 0.535, 0.1274, 0.9897], ["Se", 0.5362, 0.1288, 0.1137], ["W", 0.0358, 0.7958, 0.0521], ["Se", 0.7022, 0.4615, 0.9896], ["Se", 0.7016, 0.461, 0.1137], ["W", 0.0351, 0.2949, 0.0516], ["Se", 0.7014, 0.9612, 0.9894], ["Se", 0.7022, 0.9615, 0.1135], ["O", 0.248, 0.8789, 0.6731], ["O", 0.0506, 0.8113, 0.8971], ["O", 0.8738, 0.4444, 0.5362], ["Ta", 0.1101, 0.966, 0.444], ["O", 0.3428, 0.4691, 0.8757], ["Ta", 0.4115, 0.3952, 0.556], ["Ta", 0.142, 0.7994, 0.3378], ["O", 0.4162, 0.4946, 0.4934], ["O", 0.0355, 0.0706, 0.2882], ["Ta", 0.8412, 0.3842, 0.7097], ["O", 0.7208, 0.7877, 0.5864], ["O", 0.8861, 0.2873, 0.4155], ["O", 0.658, 0.2462, 0.7219], ["Ta", 0.0577, 0.3185, 0.4009], ["O", 0.6828, 0.0012, 0.565], ["Ta", 0.0441, 0.1841, 0.5311], ["O", 0.7728, 0.5053, 0.7409], ["O", 0.4756, 0.0474, 0.7918], ["O", 0.3214, 0.9416, 0.3715], ["O", 0.0967, 0.0887, 0.4864], ["Ta", 0.3217, 0.7762, 0.6518], ["O", 0.4443, 0.3916, 0.393], ["O", 0.6358, 0.8178, 0.8063], ["Ta", 0.2014, 0.3857, 0.83], ["O", 0.2822, 0.2848, 0.8021], ["O", 0.2301, 0.6981, 0.38], ["O", 0.4233, 0.2704, 0.6029], ["Ta", 0.4218, 0.0452, 0.307], ["O", 0.0432, 0.245, 0.8602], ["O", 0.0772, 0.639, 0.3012], ["Ta", 0.1444, 0.8868, 0.7322], ["O", 0.2762, 0.3284, 0.3121], ["O", 0.6229, 0.5047, 0.5578], ["Ta", 0.1931, 0.5955, 0.7576], ["O", 0.8732, 0.2567, 0.7501], ["O", 0.3038, 0.0092, 0.5724], ["Ta", 0.4349, 0.531, 0.4265], ["O", 0.3954, 0.6734, 0.7566], ["O", 0.074, 0.2047, 0.6881], ["Ta", 0.667, 0.0295, 0.4978], ["Ta", 0.1664, 0.5343, 0.2941], ["Ta", 0.4731, 0.1736, 0.5598], ["O", 0.1563, 0.0415, 0.3822], ["O", 0.5107, 0.9382, 0.3295], ["Al", 0.7862, 0.9573, 0.5985], ["Ta", 0.4366, 0.8557, 0.3902], ["O", 0.4507, 0.2711, 0.5106], ["O", 0.1753, 0.5414, 0.8255], ["O", 0.2014, 0.253, 0.2091], ["O", 0.8622, 0.257, 0.6582], ["O", 0.876, 0.9164, 0.8613], ["O", 0.3586, 0.6406, 0.3018], ["Al", 0.1983, 0.1951, 0.2674], ["O", 0.8732, 0.4747, 0.6446], ["Ta", 0.9016, 0.3287, 0.4883], ["O", 0.0096, 0.1441, 0.3845], ["O", 0.6479, 0.2372, 0.5912], ["Ta", 0.6387, 0.6152, 0.6097], ["O", 0.2128, 0.0738, 0.7281], ["O", 0.9529, 0.2902, 0.5596], ["O", 0.6455, 0.6241, 0.4255], ["O", 0.8378, 0.5968, 0.8631], ["O", 0.9943, 0.8296, 0.3292], ["Ta", 0.1438, 0.6844, 0.4479], ["Ta", 0.435, 0.3235, 0.3278], ["O", 0.4444, 0.5298, 0.6059], ["O", 0.7392, 0.6002, 0.6588], ["O", 0.2558, 0.4668, 0.4082], ["O", 0.0613, 0.3892, 0.3368], ["Ta", 0.722, 0.4958, 0.8112], ["O", 0.6649, 0.7264, 0.7142], ["O", 0.5065, 0.2075, 0.3456], ["O", 0.1836, 0.4008, 0.7572], ["Ta", 0.7209, 0.8062, 0.4194], ["O", 0.2225, 0.6112, 0.6801], ["O", 0.6812, 0.8697, 0.4761], ["O", 0.3314, 0.1569, 0.2834], ["Ta", 0.3005, 0.8761, 0.5291], ["O", 0.7975, 0.9889, 0.6619], ["O", 0.2474, 0.9006, 0.2836], ["O", 0.0066, 0.5117, 0.7404], ["O", 0.218, 0.2992, 0.5582], ["Al", 0.796, 0.6743, 0.7187], ["Ta", 0.8354, 0.3448, 0.5959], ["O", 0.7103, 0.2175, 0.4907], ["O", 0.0692, 0.7776, 0.4134], ["O", 0.4902, 0.0173, 0.5224], ["O", 0.8065, 0.7004, 0.788], ["O", 0.5001, 0.7228, 0.4013], ["O", 0.9731, 0.793, 0.7074], ["O", 0.2077, 0.7668, 0.7608], ["O", 0.5343, 0.0879, 0.2509], ["Ta", 0.2348, 0.2566, 0.731], ["Ta", 0.6483, 0.1508, 0.7832], ["Ta", 0.569, 0.8027, 0.7379], ["O", 0.4948, 0.8426, 0.6769], ["Ta", 0.7924, 0.9838, 0.816], ["Ta", 0.9713, 0.9816, 0.3468], ["O", 0.3174, 0.77, 0.5815], ["O", 0.5456, 0.4605, 0.8229], ["O", 0.9521, 0.0485, 0.5759], ["Ta", 0.9363, 0.7932, 0.8438], ["O", 0.1166, 0.7368, 0.5122], ["O", 0.5664, 0.4653, 0.2896], ["O", 0.0761, 0.8805, 0.7995], ["O", 0.1339, 0.4684, 0.2346], ["O", 0.3338, 0.7832, 0.4672], ["O", 0.7394, 0.1013, 0.8388], ["O", 0.8624, 0.124, 0.4908], ["O", 0.258, 0.9739, 0.4744], ["O", 0.7775, 0.8916, 0.3541], ["O", 0.5655, 0.9825, 0.4308], ["O", 0.3832, 0.3608, 0.7001], ["O", 0.0789, 0.3233, 0.4755], ["O", 0.9226, 0.0469, 0.7648], ["O", 0.683, 0.0065, 0.7477], ["O", 0.9115, 0.8768, 0.4287], ["Ta", 0.8941, 0.1323, 0.705], ["O", 0.7056, 0.3266, 0.8179], ["O", 0.0247, 0.5053, 0.4531], ["H", 0.4231, 0.6478, 0.2772], ["H", 0.6422, 0.4739, 0.2711], ["H", 0.1758, 0.3217, 0.2069], ["H", 0.598, 0.059, 0.2428], ["H", 0.4574, 0.3834, 0.8124], ["H", 0.4366, 0.4943, 0.8704], ["H", 0.0559, 0.7414, 0.9155], ["H", 0.0398, 0.2089, 0.893]]}, "definitions": "The barrier for holes is the channel's valence edge less the insulator's, and that for electrons is the insulator's conduction edge less the channel's. By our own rule, the glass's valence edge passes over one filled level for every 20 anions, which in oxides usually puts it 0.2 to 0.7 eV under the highest, and with nitrogen can put it further. Its conduction edge passes over up to as many empty levels that are spread over fewer than ten atoms.", "run_times": ["r²SCAN and HSE06 on the channel in our DFT code, 2 runs (3 to 12 atoms): 24 to 45 s each on 16 vCPUs (AMD EPYC, Intel Xeon).", "melt, quench and vibrations of the glass with PET-MAD, 6 runs (102 atoms): 797 to 1,451 s each on 4 vCPUs (AMD EPYC, Intel Xeon).", "r²SCAN relaxation of the glass in our DFT code, 6 runs (102 atoms): 92 to 294 s each on 16 vCPUs (AMD EPYC).", "levels of the glass in our DFT code, once with HSE06 and twice with dielectric-dependent PBE0, 6 runs (102 atoms): 207 to 438 s each on 16 vCPUs (AMD EPYC, Intel Xeon).", "melt and quench of the film with PET-MAD, 16 runs (128 atoms): 969 to 3,145 s each on 4 vCPUs (AMD EPYC, Intel Xeon).", "relaxation of the sheet on the film with PET-MAD and D3, 16 runs (164 atoms): 273 to 1,157 s each on 4 vCPUs (AMD EPYC, Intel Xeon).", "r²SCAN+rVV10 relaxation of the stack in our DFT code, 16 runs (164 atoms): 77 to 345 s each on 16 vCPUs (AMD EPYC, Intel Xeon)."]}